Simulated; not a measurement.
{"formula": "La2RuAg", "space_group": "Fm-3m", "property": "optical response and colour of a metal", "method": {"name": "r²SCAN", "program": "dft", "known_error": "In our tests on 21 metals, its reflectance near 633 nm missed the measured one by 4 percentage points in the median, but by 19 to 28 in copper, TiN and AuAl₂, and in an earlier test by 38 in VN."}, "notes": ["The spectrum is that of independent particles, without local fields or spin–orbit coupling. The free electrons' damping isn't calculated, but taken as 0.1 eV. The transitions between bands are smeared by 0.1 eV, and their lifetimes, which would smooth peaks and dips, are left out.", "A reflectance is a flat surface's at normal incidence, and the colour is that of its mirror reflection in daylight. They and ε are means over polarisations. The film is free-standing and has that mean ε, and the sunlight is AM1.5G. The sphere is far smaller than the wavelength, and a value for a range is a mean over photon energy. The dip is the lowest clear local minimum from 390 to 750 nm, and its place is only rough.", "r²SCAN puts the filled d bands of Ag too high, so any transitions from them begin too low, in a true metal by some tenths of an eV. r²SCAN misplaces the f levels of La, so the transitions from or to them are unreliable.", "The lowest plasmon is taken as the first energy at which ε₁ rises through zero with an ε₂ under 2, or under 5 if that zero is sharp. The strongest peak of energy loss can lie far higher. Over 8 eV ε₁ often grazes zero, so the plasmon can be many eV wide, and another zero could have counted. Its energy hasn't been tested against measurement."], "values": {"unscreened_plasma_energy_of_free_electrons_eV": 4.52, "lowest_plasmon_eV": 10.24, "interband_onset_eV": null, "reflectance_percent": {"450 nm": 51, "550 nm": 57, "633 nm": 56, "650 nm": 56}, "permittivity_at_633_nm": {"ε1": -0.74, "ε2": 22}, "dip_in_reflectance": {"wavelength_nm": 470, "reflectance_percent": 47}, "interband_ε2": {"0.5 eV": 19, "0.75 eV": 29, "1 eV": 48, "1.25 eV": 24, "1.5 eV": 21, "2 eV": 21, "3 eV": 18, "5 eV": 7.0}, "plasmonic_quality_−ε1/ε2_at_633_nm": 0.03, "colour_CIELAB": {"L*": 79, "a*": -2, "b*": 5, "C*": 5}, "sunlight_absorbed_by_an_opaque_piece_percent": 42, "daylight_through_a_10_nm_film_percent": 22, "absorption_of_a_small_sphere_in_water_um2_per_um3": {"400 to 700 nm": 14, "700 to 1350 nm": 5.2}, "mean_interband_ε2_from_800_to_2500_nm": 29}, "structure": {"cell": {"a": 7.334}, "sites": [["La", "8c", 0.25, 0.25, 0.25], ["Ru", "4a", 0, 0, 0], ["Ag", "4b", 0.5, 0.5, 0.5]], "relaxed_in": "r²SCAN", "starting_structure": "a calculated one from the Alexandria database"}, "ground_state": {"method": "r²SCAN", "program": "dft", "energy_above_hull_meV_per_atom": 98, "magnetic_order": "none"}, "notes_on_the_results": {"notes": ["The mean ε₁ first rises through zero at 0.69 eV, but with an ε₂ of 30 that is too damped to count as a plasmon. The lowest zero that is sharp, or has little loss, is the plasmon at 10.24 eV.", "Up to 8 eV, the mean ε₂ of the transitions between bands has local peaks of 48 at 1.0 eV and 18 at 2.9 eV. It is already over 1 at 0.3 eV, the lowest energy that is looked at, so no onset is given. A clear window, in which it stays under 1 just above the plasmon, is looked for only where the plasmon lies under 5 eV.", "Between 0.5 and 5 eV, a small sphere of it in water absorbs with its most prominent peak at 4.56 eV, where its cross-section for each volume is 83 μm² per μm³ and ε is −2.7 + 5.8i. The sphere's plasmon needs ε₁ near −3.5 and a small ε₂."]}, "run_times": {"this_property": ["r²SCAN single point with independent-particle optics (4 atoms, 9×9×9 k-mesh, 87 bands, k·p interpolation between the k-points): 51 s on 4 vCPUs (Intel Xeon)."]}}